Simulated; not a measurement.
{"formula": "K3PtF7", "space_group": "P4/mbm", "property": "electric field gradients and quadrupole couplings", "method": {"name": "r²SCAN", "program": "dft", "known_error": "In our tests on 74 crystals, 83 quadrupole couplings of various elements lay typically 10% from the measured ones, and within 25% four times in five, though small ones can be far off."}, "notes": ["The gradients are for atoms at rest. Vzz is the tensor's principal value of largest size. A coupling is the size of eQVzz/h, for the isotope's tabulated quadrupole moment Q (Stone, IAEA, INDC(NDS)-0833, 2021). A site's number counts its element's sites in the structure's order.", "Spin–orbit coupling is left out, which can move the gradients at and beside Pt. In our tests it moved some heavy elements' by next to nothing, and Bi's in Bi₂Se₃ by over half.", "The remaining notes are on the crystal's structure and ground state.", "In our tests on compounds of Rh, Ir, Pd, Pt or Au with oxygen or a halogen, the gap in r²SCAN was typically 30 to 50% narrower than HSE06's, which may itself be too wide.", "With spin–orbit coupling a gap in r²SCAN is usually too narrow, so it needn't be nearer the real one than the gap without."], "values": {"sites": {"K1": {"Vzz_1e21_V_per_m2": -1.49, "asymmetry": 0.0, "Vzz_axis": "along c (towards a neighbouring F)", "isotope": "39K", "quadrupole_coupling_size_MHz": 2.18, "highest_NQR_line_MHz": 1.09}, "K2": {"Vzz_1e21_V_per_m2": 0.87, "asymmetry": 0.12, "Vzz_axis": "along c (towards a neighbouring F)", "isotope": "39K", "quadrupole_coupling_size_MHz": 1.27, "highest_NQR_line_MHz": 0.638}, "Pt": {"Vzz_1e21_V_per_m2": null}, "F1": {"Vzz_1e21_V_per_m2": 0.61, "asymmetry": 0.0}, "F2": {"Vzz_1e21_V_per_m2": 20.3, "asymmetry": 0.05}, "F3": {"Vzz_1e21_V_per_m2": 21.1, "asymmetry": 0.07}}}, "structure": {"cell": {"a": 7.841, "c": 5.754}, "sites": [["K", "2a", 0, 0, 0], ["K", "4h", 0.1866, 0.6866, 0.5], ["Pt", "2d", 0, 0.5, 0], ["F", "2b", 0, 0, 0.5], ["F", "4g", 0.1749, 0.6749, 0], ["F", "8k", 0.3824, 0.8824, 0.2493]], "relaxed_in": "r²SCAN", "starting_structure": "a calculated one from the Alexandria database"}, "ground_state": {"method": "r²SCAN", "program": "dft", "energy_above_hull_meV_per_atom": 22, "magnetic_order": "none"}, "notes_on_the_results": {"notes": ["In 10²¹ V/m², Vzz comes out as +2.1 (asymmetry 0.26) at Pt. That isn't given as a value, since it's what is left of large parts that cancel, on which our codes have disagreed."]}, "run_times": {"this_property": ["r²SCAN single point with electric field gradients (22 atoms, 175 k-points): 38 s on 4 vCPUs (Intel Xeon)."]}}